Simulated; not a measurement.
{"formula": "C16H13ClO2S", "space_group": "P-1", "property": "relaxed structure and formation energy", "method": {"name": "r²SCAN+rVV10", "program": "dft", "known_error": "On molecular and organic crystals with hydrogen in our tests, none with a Hubbard U, it put 14 formation energies 0.1 eV per atom below their measured enthalpies, and made volumes 5% too small, on average. Its competing phases and elements may have used any of our builds. Put on one zero, their energies agreed within 0.13 meV per atom in nine of ten, but about one magnetic run in fifty ended in another state."}, "notes": ["The hull is built from a list of measured and predicted phases of these elements, in the same method. Most of those were relaxed by a learned potential and then loosely by DFT, which in a few left the potential's cell as it was.", "The formation energy leaves out zero-point energy, which matters with so much hydrogen.", "The cohesive energy is relative to free atoms, and not to free molecules.", "An organic compound can lie far above the hull and still keep, since its bonds change only over high barriers.", "The groups are judged by their atoms' distances, and leave out bonds to metals.", "A label such as C1 counts that element's sites, in the structure's order.", "The formation energy is relative to graphite, H₂ molecules, O₂ molecules, orthorhombic S₈ and Cl₂ molecules.", "Our list of phases has no other structure of this formula, so none was compared.", "In a crystal of molecules, the gap in r²SCAN+rVV10 was typically 35 to 45% narrower than by G₀W₀ in our tests."], "caution": "Some of these results are doubtful; see the notes after them.", "values": {"formation_energy_eV_per_atom": -0.105, "energy_above_hull_meV_per_atom": 219, "cohesive_energy_eV_per_atom": 5.07, "band_gap_eV": 2.83, "gap_is_direct": true, "least_direct_gap_eV": 2.83, "density_g_per_cm3": 1.57, "volume_Å3_per_atom": 9.75, "magnetic_order": "none", "covalent_groups_of_non_metals_per_formula_unit": {"C16H13ClO2S": 1}, "dimensions_of_bonding": 0, "is_polar": false, "nearest_neighbours_Å": {"C–H": 1.08, "C–O": 1.37, "C–C": 1.38, "O–S": 1.5, "C–Cl": 1.74}, "neighbours": {"C1 and C10": "1 O at 1.37 to 1.38 Å and 2 C at 1.38 to 1.44 Å", "C2, C3, C7, C9, C13, C15 and C16": "1 H at 1.08 to 1.09 Å and 2 C at 1.38 to 1.41 Å (C–C–C 116 to 122°)", "C4, C6 and C8": "3 C at 1.39 to 1.49 Å", "C5": "2 C at 1.38 and 1.44 Å (107° apart) and 1 S at 1.77 Å", "C11": "2 C at 1.39 and 1.40 Å (123° apart) and 1 Cl at 1.74 Å", "C12": "3 H at 1.09 Å and 1 C at 1.49 Å", "C14": "3 H at 1.09 Å and 1 S at 1.80 Å", "H1, H2, H3, H4, H5, H6, H7, H8, H9, H10, H11, H12 and H13": "1 C at 1.08 to 1.09 Å", "O1": "2 C at 1.37 and 1.38 Å (107° apart)", "O2": "1 S at 1.50 Å", "S": "1 O at 1.50 Å and 2 C at 1.77 and 1.80 Å", "Cl": "1 C at 1.74 Å"}, "lowest_mixture_of_other_formulas": [{"formula": "C", "share_of_atoms": 0.424}, {"formula": "CH4", "space_group": "I-43m", "share_of_atoms": 0.303, "formation_energy_eV_per_atom": -0.258, "structure_is_from": "the Materials Project"}, {"formula": "(H3O)Cl·2H2O", "space_group": "Cc", "share_of_atoms": 0.167, "formation_energy_eV_per_atom": -1.036, "structure_is_from": "the Materials Project"}, {"formula": "(H3O)Cl", "space_group": "R3m", "share_of_atoms": 0.076, "formation_energy_eV_per_atom": -0.969, "structure_is_from": "the Materials Project"}, {"formula": "S", "share_of_atoms": 0.03}], "energy_above_that_mixture_meV_per_atom": 219}, "structure": {"cell": {"a": 8.394, "b": 7.443, "c": 10.994, "alpha": 90, "beta": 96.54, "gamma": 109.34}, "sites": [["C", "2i", -0.0142, 0.245, 0.4682], ["C", "2i", 0.0031, 0.2308, 0.2455], ["C", "2i", 0.0694, 0.8421, 0.8712], ["C", "2i", 0.0867, 0.8325, 0.6537], ["C", "2i", 0.0817, 0.7493, 0.4241], ["C", "2i", 0.0581, 0.3408, 0.6684], ["C", "2i", 0.0757, 0.3859, 0.7936], ["C", "2i", 0.2325, 0.9773, 0.8923], ["C", "2i", 0.248, 0.9718, 0.6743], ["C", "2i", 0.2031, 0.3881, 0.6072], ["C", "2i", 0.2395, 0.4768, 0.8498], ["C", "2i", 0.3101, 0.0487, 1.0197], ["C", "2i", 0.3203, 0.0416, 0.7919], ["C", "2i", 0.3195, 0.0395, 0.3364], ["C", "2i", 0.3662, 0.4789, 0.663], ["C", "2i", 0.3831, 0.5239, 0.7875], ["H", "2i", 0.0332, 0.644, 0.1562], ["H", "2i", -0.0005, 0.2113, 0.0514], ["H", "2i", 0.1266, 0.3418, 0.2593], ["H", "2i", 0.2388, 0.128, 0.0599], ["H", "2i", 0.2201, 1.0181, 0.2597], ["H", "2i", 0.3171, 0.0296, 0.5978], ["H", "2i", 0.3056, 0.1362, 0.4057], ["H", "2i", 0.4415, 0.1421, 1.0218], ["H", "2i", 0.3077, 0.9294, 0.0784], ["H", "2i", 0.4453, 0.1497, 0.8048], ["H", "2i", 0.4457, 0.0936, 0.3066], ["H", "2i", 0.4922, 0.4082, 0.1628], ["H", "2i", 0.5232, 0.4914, 0.3855], ["O", "2i", 0.1598, 0.3288, 0.4867], ["O", "2i", 0.3088, 0.6839, 0.301], ["S", "2i", 0.2987, 0.8122, 0.4026], ["Cl", "2i", 0.268, 0.5378, 1.006]], "relaxed_in": "r²SCAN+rVV10", "before_relaxation": {"source": "a measured one from the Crystallography Open Database", "space_group": "P-1", "cell": {"a": 8.069, "b": 8.076, "c": 11.421, "alpha": 90.19, "beta": 96.28, "gamma": 111.7}, "sites": [["C", "2i", 0.0103, 0.2573, 0.48], ["C", "2i", 0.028, 0.2647, 0.2653], ["C", "2i", 0.039, 0.8061, 0.8481], ["C", "2i", 0.0607, 0.8179, 0.6396], ["C", "2i", 0.0655, 0.7423, 0.419], ["C", "2i", 0.0781, 0.3544, 0.6716], ["C", "2i", 0.0908, 0.401, 0.7911], ["C", "2i", 0.193, 0.9586, 0.8708], ["C", "2i", 0.2141, 0.9725, 0.6616], ["C", "2i", 0.2334, 0.4071, 0.6159], ["C", "2i", 0.2604, 0.4986, 0.8468], ["C", "2i", 0.2646, 0.0323, 0.9951], ["C", "2i", 0.2804, 0.0414, 0.776], ["C", "2i", 0.3112, 0.0192, 0.3288], ["C", "2i", 0.403, 0.504, 0.6711], ["C", "2i", 0.4148, 0.5505, 0.7896], ["H", "2i", 0.0122, 0.6328, 0.1679], ["H", "2i", 0.022, 0.2511, 0.0879], ["H", "2i", 0.1339, 0.3691, 0.2787], ["H", "2i", 0.1653, 0.0005, 0.0436], ["H", "2i", 0.2206, 0.9877, 0.2595], ["H", "2i", 0.2738, 0.0314, 0.5976], ["H", "2i", 0.2896, 0.1031, 0.3815], ["H", "2i", 0.3228, 0.1624, 0.9952], ["H", "2i", 0.3522, 0.9818, 0.0276], ["H", "2i", 0.3862, 0.1458, 0.7898], ["H", "2i", 0.4311, 0.0749, 0.3036], ["H", "2i", 0.4716, 0.3821, 0.168], ["H", "2i", 0.4939, 0.463, 0.3698], ["O", "2i", 0.1938, 0.3471, 0.4994], ["O", "2i", 0.3226, 0.6987, 0.3176], ["S", "2i", 0.2973, 0.8217, 0.405], ["Cl", "2i", 0.2839, 0.5629, 0.9957]]}}, "measured": ["The calculation began from the structure of COD 2238407 (Choi et al., Acta Crystallographica E, 2013, doi:10.1107/S1600536813018400)."], "notes_on_the_results": {"notes": ["DFT reaches this structure both by itself and after a learned potential has taken the relaxation's first steps. No distortion of lower symmetry was looked for, except any that an order of spins or orbitals brings, so the crystal may be unstable against one.", "The crystal's relaxation moved far from the starting structure.", "Its volume ends 6% smaller and its cell's b ends 8% shorter than in the measured structure from which it began. The calculation leaves out thermal and zero-point expansion.", "The strongest bonds, judged by their lengths, form separate C₁₆H₁₃O₂SCl groups, and the shortest contact between those is H–H at 2.28 Å. Between atoms other than H it is C–C at 3.15 Å.", "No moments survive from a start with parallel spins.", "The band gap is direct, at the zone-boundary point k = (0, 0, 0.5). The valence bands are as high at a point near k = (0.19, −0.23, 0.48), to within 0.01 eV. The conduction bands are as low at a point near k = (−0.2, 0.17, 0.26), to within 0.01 eV. Here k is in the reciprocal axes of the conventional cell."]}, "run_times": {"relaxation_and_ground_state": ["The learned potential PET-MAD, first guess at the structure, which DFT may not use (66 atoms): 22 s on 4 vCPUs (Intel Xeon).", "r²SCAN+rVV10 single point, 2 runs (66 atoms, 18 k-points, spin-polarised): 11 s each on 16 vCPUs (AMD EPYC).", "r²SCAN+rVV10 relaxation, 5 runs (66 atoms): from 6 s (12 k-points, 2 steps) to 91 s (60 k-points, 2 steps) on 16 vCPUs, summing to 3.2 min.", "r²SCAN+rVV10 single point with band energies, 3 runs (66 atoms, 18 k-points): from 13 s (bands at 53 k-points) to 26 s (bands at 96 k-points) on 16 vCPUs (AMD EPYC), summing to 59 s.", "Together these used 74 vCPU-minutes."]}}